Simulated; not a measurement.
{"formula": "BaMnPtO6", "space_group": "P312", "property": "band gap and magnetic moments under pressure", "method": {"name": "r²SCAN, from cells of slightly less and more volume with the shape and atoms relaxed, at 0 K", "program": "dft", "known_error": "In our tests of r²SCAN on nine mostly stiff crystals without moments, the gap's dE/d ln V was on average 1.0 eV from the measured one and its dE/dP 7 meV per GPa, though a soft crystal's error per GPa can be many times that, and those tests say nothing of a magnet's slopes."}, "notes": ["The remaining notes are on the crystal's structure and ground state.", "With spin–orbit coupling a gap in r²SCAN is usually too narrow, so it needn't be nearer the real one than the gap without.", "The magnetic orders were compared without spin–orbit coupling, which is strong on Pt, and can change which is lowest.", "r²SCAN can choose the wrong magnetic order, or give one to a crystal that really has none."], "caution": "Some of these results are doubtful; see the notes after them.", "structure": {"cell": {"a": 5.119, "c": 5.71}, "sites": [["Ba", "1a", 0, 0, 0], ["Mn", "1d", "1/3", "2/3", 0.5], ["Pt", "1f", "2/3", "1/3", 0.5], ["O", "6l", 0.0113, 0.3929, 0.6867]], "relaxed_in": "r²SCAN", "starting_structure": "a calculated one from the Alexandria database"}, "values": {"gap_slope_with_pressure_meV_per_GPa": -4.5, "gap_slope_with_log_volume_eV": 0.42, "least_direct_gap_slope_with_log_volume_eV": 0.03, "log_moment_slope_with_log_volume": 0.52, "hydrostatic_bulk_modulus_GPa": 93.7}, "ground_state": {"method": "r²SCAN", "program": "dft", "energy_above_hull_meV_per_atom": 79, "band_gap_eV": 0.33, "band_gap_with_spin_orbit_eV": 0.0, "magnetic_order": "antiferromagnetic"}, "notes_on_the_results": {"notes": ["With 1% less and more volume (steps of 0.01 in ln V), and the shape and atoms relaxed, in the same magnetic order, the pressure changes by +0.95 and −0.92 GPa, which is a bulk modulus of 93.7 GPa. Each 1% of volume changes a by 0.19% and c by 0.63%.", "The r²SCAN gap changes by −5 meV when squeezed and by +4 meV when stretched, so dE/d ln V is 0.42 eV and dE/dP is −4.5 meV per GPa.", "The least direct gap changes by 0 meV when squeezed and by 0 meV when stretched, so its dE/d ln V is 0.03 eV and its dE/dP is −0.3 meV per GPa.", "The integral of the spin density's size, which is 0.48 μB per atom, changes by −0.52% when squeezed and by +0.51% when stretched, so d ln m/d ln V is 0.52.", "A slope of under 1 eV in the volume is within the method's error, so even its sign is unsure.", "Spin–orbit coupling closes the gap in r²SCAN, so these values, which leave it out, may be far off.", "The remaining notes are on the crystal's structure and ground state.", "Without a U, the gap in r²SCAN of a compound with moments on an open d shell can be several times too narrow."]}, "run_times": {"this_property": ["r²SCAN relaxation in a fixed cell, 5 runs (18 atoms, 256 k-points, spin-polarised): from 19 s (1 step) to 32 s (4 steps) on 16 vCPUs (AMD EPYC), summing to 2.0 min.", "r²SCAN single point with band energies, 3 runs (18 atoms, 256 k-points, spin-polarised): from 17 s to 21 s (both of those: bands at 32 k-points) on 16 vCPUs (AMD EPYC), summing to 59 s.", "Together these used 48 vCPU-minutes."]}}